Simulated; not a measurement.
{"material": "amorphous Mg₀.₆Hf₀.₄O₁.₄ on InGaAs₂", "family": "amorphous insulators on silicon, germanium and other cubic channels", "design": {"channel": "InGaAs2", "host": "Mg", "guest": "Hf", "share": 0.4, "nitrogen": 0}, "what": "one periodic stack of amorphous Mg₀.₆Hf₀.₄O₁.₄ and InGaAs₂(001), with two interfaces", "formula": "Ga24Hf26In24Mg39As40O103", "method": "A stack is periodic, with two abrupt interfaces on InGaAs₂(001), and has no native oxide, interlayer, hydrogen or fixed charge. Both of the channel's faces end in Ga and In. The insulator has just enough extra anions to take the electrons of the faces' cut bonds. The channel is an unstrained, ordered cell of eight atoms, and not a random alloy. The insulator was melted and quenched between the faces by the learned potential PET-MAD, with every mass set to 25 u, under restraints that keep the channel whole, its back bonds free of anions, the anions apart and the film unpolarised. Then r²SCAN relaxed it for up to about eight steps at one k-point, with the channel's inner planes held, and lined up the two sides by the potentials at their atoms. The insulator's edges are medians over 6 cells of the glass alone, which PET-MAD quenched and r²SCAN relaxed. They are from PBE0 with 1/ε∞ of exact exchange, in one snapshot of PET-MAD's zero-point and 300 K vibrations. The channel's edges are HSE06's at r²SCAN's lattice, with the valence edge raised as spin–orbit coupling raises r²SCAN's. The code is our DFT code, but for the channel's lattice and spin–orbit shift and the glass's ε∞, which are VASP's.", "check_against_measurements": {"summary": "This method failed its check, against internal photoemission from one group on 12 channels and photoemission from seven groups on silicon. Between channels, a change in the insulator's conduction edge over the channel's valence edge was 0.68 eV off (root mean square), where 0.5 was allowed and predicting no change gives 0.70. A change of insulator was 0.69 eV off for electrons, against 0.64, and 0.87 for holes, against 0.92. Without silica, both were about twice as far off as predicting no change. Against internal photoemission, the conduction edges of insulators other than silica lay 0.5 eV too low on silicon, on average, and 0.5 eV too high on germanium. Barriers for holes were 0.7 eV too high on average, and Al₂O₃'s and HfO₂'s on silicon 0.9 to 2.3 eV too high. Nine of the alloy channels weren't compared, SiGe among them. The channel's gap, which the barrier for electrons subtracts, is unchecked, as are the density, the permittivity and the bonds.", "properties": {}}, "caveats": ["The potential feels no long-range field, and it sets where the ions near the interface end up, and so the interface's dipole. Melting eight pairs again in r²SCAN moved their mean barriers by up to 0.7 eV, and the standard errors leave that out.", "A stack has a gap if r²SCAN gives it over 0.3 eV at its one k-point. The others are averaged in, and the mean is unsound if they are the majority.", "By our own rule, a cell is partly crystallised if its cations' strongest Bragg peak is over half a perfect crystal's. Glassy ones have 0.15 to 0.4 of it, and some lie between.", "The hybrid's gaps of these glasses can miss those of real films by about 2 eV either way. Silica's is 9.9 eV against a measured 8.9 (Afanas'ev and Stesmans, 2000)."], "this_stack": {"electron_barrier_ev": 2.747, "hole_barrier_ev": 2.943, "r2scan_gap_at_one_k_point_ev": 1.373}, "mean_of_all_stacks": {"electron_barrier_ev": 2.849, "hole_barrier_ev": 2.843, "percent_with_a_gap": 100.0}, "partly_crystallised": false, "strongest_bragg_peak_of_the_cations": 0.285, "mean_atom_of_the_channel_faces": {"bonds_to_insulator_anions": 2.312, "bonds_to_insulator_cations": 0.312, "bonds_along_the_face": 0.0, "share_with_under_four_bonds": 0.062}, "largest_force_left_ev_angstrom": 0.094, "quench_ps": 13.8, "structure_from_learned_potential": {"lattice_angstrom": [[11.782, 0.0, 0.0], [0.0, 11.782, 0.0], [0.0, 0.0, 31.78]], "sites_fractional": [["Ga", 0.9871, 0.0097, 0.4748], ["In", 0.2184, 0.2269, 0.4714], ["Ga", 0.0275, 0.5268, 0.4609], ["In", 0.2283, 0.7721, 0.4572], ["Ga", 0.5142, 0.036, 0.462], ["In", 0.734, 0.2553, 0.4643], ["Ga", 0.5376, 0.5315, 0.4671], ["In", 0.7727, 0.7837, 0.4671], ["As", 0.1133, 0.3687, 0.4185], ["As", 0.3817, 0.1442, 0.418], ["As", 0.104, 0.8969, 0.4122], ["As", 0.3891, 0.6358, 0.4236], ["As", 0.6172, 0.3903, 0.4177], ["As", 0.8849, 0.1339, 0.4222], ["As", 0.6202, 0.8886, 0.4206], ["As", 0.8897, 0.6375, 0.4198], ["Ga", 0.9993, 0.2506, 0.371], ["In", 0.2575, 0.006, 0.3705], ["Ga", 0.0052, 0.7549, 0.3703], ["In", 0.2542, 0.5019, 0.3733], ["Ga", 0.5002, 0.2563, 0.3704], ["In", 0.7562, 0.0058, 0.3719], ["Ga", 0.5059, 0.7563, 0.373], ["In", 0.7605, 0.5094, 0.3716], ["As", 0.1151, 0.125, 0.3244], ["As", 0.385, 0.375, 0.3244], ["As", 0.1151, 0.625, 0.3244], ["As", 0.385, 0.875, 0.3244], ["As", 0.6151, 0.125, 0.3244], ["As", 0.885, 0.375, 0.3244], ["As", 0.6151, 0.625, 0.3244], ["As", 0.885, 0.875, 0.3244], ["Ga", 0.0, 0.0, 0.278], ["In", 0.25, 0.25, 0.278], ["Ga", 0.0, 0.5, 0.278], ["In", 0.25, 0.75, 0.278], ["Ga", 0.5, 0.0, 0.278], ["In", 0.75, 0.25, 0.278], ["Ga", 0.5, 0.5, 0.278], ["In", 0.75, 0.75, 0.278], ["As", 0.1151, 0.375, 0.2317], ["As", 0.385, 0.125, 0.2317], ["As", 0.1151, 0.875, 0.2317], ["As", 0.385, 0.625, 0.2317], ["As", 0.6151, 0.375, 0.2317], ["As", 0.885, 0.125, 0.2317], ["As", 0.6151, 0.875, 0.2317], ["As", 0.885, 0.625, 0.2317], ["Ga", 0.0, 0.25, 0.1854], ["In", 0.25, 0.0, 0.1854], ["Ga", 0.0, 0.75, 0.1854], ["In", 0.25, 0.5, 0.1854], ["Ga", 0.5, 0.25, 0.1854], ["In", 0.75, 0.0, 0.1854], ["Ga", 0.5, 0.75, 0.1854], ["In", 0.75, 0.5, 0.1854], ["As", 0.1151, 0.125, 0.139], ["As", 0.385, 0.375, 0.139], ["As", 0.1151, 0.625, 0.139], ["As", 0.385, 0.875, 0.139], ["As", 0.6151, 0.125, 0.139], ["As", 0.885, 0.375, 0.139], ["As", 0.6151, 0.625, 0.139], ["As", 0.885, 0.875, 0.139], ["Ga", 0.005, 0.9956, 0.0934], ["In", 0.2493, 0.247, 0.092], ["Ga", 0.9992, 0.5009, 0.0929], ["In", 0.2465, 0.7522, 0.091], ["Ga", 0.4997, 0.0011, 0.0942], ["In", 0.7412, 0.262, 0.0939], ["Ga", 0.4964, 0.5061, 0.0933], ["In", 0.753, 0.7529, 0.0925], ["As", 0.1246, 0.3865, 0.0464], ["As", 0.3807, 0.1102, 0.0464], ["As", 0.1255, 0.8874, 0.0418], ["As", 0.3734, 0.6132, 0.045], ["As", 0.6161, 0.3954, 0.0447], ["As", 0.8734, 0.1221, 0.0518], ["As", 0.6209, 0.8851, 0.0465], ["As", 0.8814, 0.6264, 0.0448], ["Ga", 0.9829, 0.2636, 0.0174], ["In", 0.3026, 0.9535, 0.9885], ["Ga", 0.0253, 0.7343, 0.0049], ["In", 0.2628, 0.4844, 0.9838], ["Ga", 0.482, 0.2639, 0.0108], ["In", 0.7118, 0.0544, 0.9994], ["Ga", 0.5025, 0.7397, 0.009], ["In", 0.7264, 0.5411, 0.9912], ["Hf", 0.9531, 0.5821, 0.5661], ["O", 0.8291, 0.5208, 0.6698], ["Mg", 0.8246, 0.0927, 0.7622], ["O", 0.3803, 0.9301, 0.6804], ["O", 0.7526, 0.7112, 0.7025], ["O", 0.6024, 0.1908, 0.9773], ["O", 0.2772, 0.4505, 0.7687], ["Mg", 0.0977, 0.3348, 0.8394], ["Hf", 0.7429, 0.3361, 0.593], ["O", 0.162, 0.6067, 0.4742], ["O", 0.528, 0.7199, 0.8841], ["Hf", 0.7982, 0.7992, 0.8151], ["Mg", 0.5177, 0.8441, 0.6862], ["Mg", 0.2299, 0.8391, 0.8134], ["Hf", 0.6839, 0.6075, 0.6541], ["O", 0.2591, 0.626, 0.6952], ["O", 0.5959, 0.6594, 0.9695], ["Hf", 0.5525, 0.2004, 0.7768], ["Hf", 0.4315, 0.5574, 0.7002], ["Mg", 0.5763, 0.4294, 0.8443], ["O", 0.0075, 0.0983, 0.6474], ["O", 0.5954, 0.8304, 0.7419], ["O", 0.5709, 0.4234, 0.9077], ["O", 0.3147, 0.5948, 0.9304], ["Mg", 0.95, 0.3372, 0.5384], ["O", 0.2624, 0.5863, 0.5566], ["Mg", 0.9119, 0.8582, 0.5437], ["Mg", 0.9985, 0.0034, 0.8361], ["Hf", 0.997, 0.4205, 0.9274], ["Mg", 0.4811, 0.2486, 0.5209], ["O", 0.019, 0.0312, 0.8993], ["Mg", 0.0217, 0.8227, 0.7592], ["Mg", 0.5349, 0.3228, 0.6796], ["Hf", 0.4872, 0.4525, 0.5796], ["O", 0.1441, 0.3483, 0.6328], ["Mg", 0.1245, 0.2077, 0.6668], ["O", 0.5198, 0.687, 0.6665], ["O", 0.1365, 0.0673, 0.4901], ["Mg", 0.3991, 0.1673, 0.6159], ["O", 0.1475, 0.0026, 0.5807], ["O", 0.4482, 0.5406, 0.8465], ["Mg", 0.8891, 0.1777, 0.9179], ["Hf", 0.321, 0.4449, 0.8282], ["O", 0.2912, 0.0852, 0.9429], ["Mg", 0.4756, 0.5734, 0.9101], ["Mg", 0.9745, 0.9357, 0.6577], ["Mg", 0.2974, 0.2618, 0.9291], ["O", 0.4076, 0.527, 0.63], ["O", 0.6314, 0.6407, 0.4883], ["Mg", 0.2783, 0.3052, 0.7394], ["Mg", 0.1825, 0.9989, 0.9069], ["O", 0.9319, 0.2872, 0.9645], ["O", 0.402, 0.8277, 0.8058], ["O", 0.7936, 0.2825, 0.5263], ["Hf", 0.5265, 0.9279, 0.7867], ["Mg", 0.6389, 0.659, 0.7472], ["Mg", 0.6529, 0.0592, 0.8555], ["O", 0.3638, 0.3237, 0.5946], ["O", 0.4971, 0.0769, 0.8227], ["Mg", 0.506, 0.9526, 0.5576], ["O", 0.4537, 0.196, 0.895], ["Mg", 0.186, 0.7354, 0.5595], ["Mg", 0.1004, 0.1193, 0.7722], ["Mg", 0.6355, 0.0885, 0.6834], ["O", 0.4551, 0.8484, 0.969], ["O", 0.02, 0.7347, 0.5578], ["O", 0.8826, 0.9254, 0.6057], ["O", 0.48, 0.6114, 0.7557], ["O", 0.4997, 0.1669, 0.6637], ["O", 0.3218, 0.1791, 0.5258], ["O", 0.8246, 0.0377, 0.9489], ["Mg", 0.3958, 0.0885, 0.7038], ["Mg", 0.8819, 0.6583, 0.9152], ["Mg", 0.9975, 0.4347, 0.6468], ["O", 0.6034, 0.147, 0.4924], ["Mg", 0.4249, 0.6938, 0.6072], ["O", 0.599, 0.4868, 0.6917], ["Mg", 0.0004, 0.3496, 0.7407], ["O", 0.9632, 0.309, 0.8808], ["Mg", 0.2922, 0.4106, 0.6421], ["Hf", 0.9024, 0.6179, 0.7187], ["Hf", 0.2837, 0.5143, 0.5048], ["O", 0.7072, 0.2932, 0.654], ["O", 0.7643, 0.7967, 0.9229], ["Mg", 0.7518, 0.1164, 0.5431], ["O", 0.908, 0.0405, 0.5299], ["O", 0.9829, 0.7811, 0.9484], ["O", 0.8806, 0.6586, 0.8535], ["O", 0.209, 0.373, 0.5144], ["O", 0.2679, 0.1191, 0.6572], ["Mg", 0.4193, 0.0341, 0.9023], ["O", 0.678, 0.6739, 0.8074], ["O", 0.3713, 0.0137, 0.587], ["Hf", 0.8453, 0.2871, 0.8194], ["O", 0.2798, 0.3165, 0.8682], ["O", 0.1356, 0.6376, 0.9837], ["Hf", 0.3385, 0.175, 0.8315], ["O", 0.9463, 0.1341, 0.8047], ["O", 0.8383, 0.281, 0.7554], ["O", 0.1052, 0.9489, 0.7906], ["O", 0.4283, 0.975, 0.5047], ["O", 0.8997, 0.4199, 0.5919], ["O", 0.4987, 0.6113, 0.5591], ["O", 0.9949, 0.4855, 0.5161], ["Hf", 0.1425, 0.7078, 0.6596], ["O", 0.7062, 0.157, 0.8042], ["O", 0.651, 0.9252, 0.6626], ["O", 0.735, 0.7181, 0.6113], ["O", 0.8815, 0.8989, 0.8571], ["O", 0.22, 0.8574, 0.9392], ["Hf", 0.6553, 0.6807, 0.5509], ["O", 0.9723, 0.3955, 0.8035], ["O", 0.8512, 0.8995, 0.766], ["O", 0.1613, 0.5027, 0.8389], ["O", 0.5512, 0.8127, 0.5847], ["O", 0.4507, 0.4354, 0.5095], ["O", 0.1433, 0.7049, 0.7841], ["O", 0.2654, 0.769, 0.6158], ["O", 0.6209, 0.2897, 0.7315], ["O", 0.1426, 0.759, 0.8642], ["O", 0.8032, 0.6007, 0.5455], ["Mg", 0.8622, 0.1775, 0.661], ["O", 0.1842, 0.2129, 0.8106], ["Mg", 0.7446, 0.8845, 0.7151], ["O", 0.9205, 0.3217, 0.6842], ["O", 0.583, 0.3056, 0.5678], ["Hf", 0.8992, 0.9099, 0.9199], ["O", 0.7824, 0.5167, 0.7499], ["O", 0.6492, 0.4914, 0.6041], ["Hf", 0.178, 0.6965, 0.9254], ["O", 0.372, 0.1767, 0.7611], ["O", 0.0432, 0.5822, 0.9032], ["O", 0.7333, 0.4094, 0.831], ["O", 0.1551, 0.3806, 0.9439], ["O", 0.5484, 0.0532, 0.7394], ["O", 0.8515, 0.5152, 0.945], ["Mg", 0.1797, 0.5727, 0.7473], ["Hf", 0.9931, 0.0929, 0.5823], ["O", 0.0022, 0.7544, 0.7005], ["O", 0.2894, 0.0307, 0.86], ["O", 0.1282, 0.8834, 0.6623], ["O", 0.4663, 0.3185, 0.8162], ["O", 0.3785, 0.3858, 0.6951], ["Hf", 0.5916, 0.2607, 0.9187], ["O", 0.9201, 0.686, 0.7801], ["O", 0.0595, 0.2293, 0.559], ["Hf", 0.2651, 0.0096, 0.5309], ["O", 0.0489, 0.5961, 0.6272], ["Hf", 0.7082, 0.8934, 0.6046], ["O", 0.8352, 0.1812, 0.5975], ["Hf", 0.2644, 0.9551, 0.6355], ["Mg", 0.2058, 0.2996, 0.5706], ["Mg", 0.8021, 0.5504, 0.8105], ["O", 0.6451, 0.0272, 0.5752], ["Hf", 0.0537, 0.6369, 0.8351], ["O", 0.3867, 0.3398, 0.9738], ["Hf", 0.5927, 0.8171, 0.925], ["O", 0.2403, 0.8418, 0.5176], ["O", 0.7984, 0.0603, 0.7016], ["Mg", 0.4994, 0.6852, 0.8206], ["O", 0.661, 0.9079, 0.8237], ["O", 0.9304, 0.8641, 0.4814], ["Hf", 0.7635, 0.3792, 0.7098], ["O", 0.125, 0.237, 0.7278], ["O", 0.7276, 0.197, 0.8899], ["O", 0.7417, 0.8264, 0.5345], ["O", 0.5745, 0.9753, 0.9048], ["O", 0.0379, 0.5124, 0.7206]]}, "structure_after_r2scan": {"lattice_angstrom": [[11.782, 0.0, 0.0], [0.0, 11.782, 0.0], [0.0, 0.0, 31.78]], "sites_fractional": [["Ga", 0.977, 0.995, 0.4716], ["In", 0.208, 0.2166, 0.471], ["Ga", 0.024, 0.5164, 0.4596], ["In", 0.2271, 0.7584, 0.4554], ["Ga", 0.5054, 0.0227, 0.4598], ["In", 0.7232, 0.2435, 0.4618], ["Ga", 0.5242, 0.5163, 0.4654], ["In", 0.7585, 0.7644, 0.4662], ["As", 0.1084, 0.3597, 0.4173], ["As", 0.3769, 0.1404, 0.4172], ["As", 0.1014, 0.8872, 0.4117], ["As", 0.3867, 0.6295, 0.4206], ["As", 0.6112, 0.3823, 0.4156], ["As", 0.8802, 0.1293, 0.4209], ["As", 0.6149, 0.8794, 0.4192], ["As", 0.887, 0.63, 0.419], ["Ga", 0.994, 0.2453, 0.3699], ["In", 0.2529, 0.0015, 0.371], ["Ga", 0.0006, 0.7496, 0.3699], ["In", 0.2497, 0.4966, 0.3736], ["Ga", 0.4965, 0.2511, 0.3699], ["In", 0.7515, 0.0006, 0.3721], ["Ga", 0.5033, 0.7527, 0.3719], ["In", 0.7564, 0.5043, 0.3717], ["As", 0.1151, 0.125, 0.3244], ["As", 0.385, 0.375, 0.3244], ["As", 0.1151, 0.625, 0.3244], ["As", 0.385, 0.875, 0.3244], ["As", 0.6151, 0.125, 0.3244], ["As", 0.885, 0.375, 0.3244], ["As", 0.6151, 0.625, 0.3244], ["As", 0.885, 0.875, 0.3244], ["Ga", 0.0, 0.0, 0.278], ["In", 0.25, 0.25, 0.278], ["Ga", 0.0, 0.5, 0.278], ["In", 0.25, 0.75, 0.278], ["Ga", 0.5, 0.0, 0.278], ["In", 0.75, 0.25, 0.278], ["Ga", 0.5, 0.5, 0.278], ["In", 0.75, 0.75, 0.278], ["As", 0.1151, 0.375, 0.2317], ["As", 0.385, 0.125, 0.2317], ["As", 0.1151, 0.875, 0.2317], ["As", 0.385, 0.625, 0.2317], ["As", 0.6151, 0.375, 0.2317], ["As", 0.885, 0.125, 0.2317], ["As", 0.6151, 0.875, 0.2317], ["As", 0.885, 0.625, 0.2317], ["Ga", 0.0, 0.25, 0.1854], ["In", 0.25, 0.0, 0.1854], ["Ga", 0.0, 0.75, 0.1854], ["In", 0.25, 0.5, 0.1854], ["Ga", 0.5, 0.25, 0.1854], ["In", 0.75, 0.0, 0.1854], ["Ga", 0.5, 0.75, 0.1854], ["In", 0.75, 0.5, 0.1854], ["As", 0.1151, 0.125, 0.139], ["As", 0.385, 0.375, 0.139], ["As", 0.1151, 0.625, 0.139], ["As", 0.385, 0.875, 0.139], ["As", 0.6151, 0.125, 0.139], ["As", 0.885, 0.375, 0.139], ["As", 0.6151, 0.625, 0.139], ["As", 0.885, 0.875, 0.139], ["Ga", 0.0055, 0.9939, 0.0933], ["In", 0.2524, 0.2437, 0.0913], ["Ga", 0.9996, 0.4997, 0.093], ["In", 0.2483, 0.7493, 0.0908], ["Ga", 0.4995, 0.0015, 0.0937], ["In", 0.7441, 0.2576, 0.0932], ["Ga", 0.4977, 0.5029, 0.0927], ["In", 0.7528, 0.7526, 0.0923], ["As", 0.1213, 0.3814, 0.0463], ["As", 0.3815, 0.1067, 0.0442], ["As", 0.1237, 0.8825, 0.0415], ["As", 0.372, 0.6075, 0.0448], ["As", 0.6154, 0.3878, 0.0439], ["As", 0.87, 0.112, 0.0505], ["As", 0.6189, 0.8841, 0.0465], ["As", 0.8809, 0.6226, 0.0453], ["Ga", 0.9814, 0.2537, 0.0172], ["In", 0.2999, 0.9412, 0.9878], ["Ga", 0.0226, 0.728, 0.0043], ["In", 0.2569, 0.4769, 0.9845], ["Ga", 0.484, 0.2584, 0.0067], ["In", 0.7086, 0.0457, 0.9965], ["Ga", 0.5028, 0.7363, 0.0106], ["In", 0.7275, 0.5329, 0.9932], ["Hf", 0.9373, 0.5668, 0.564], ["O", 0.8168, 0.4985, 0.6668], ["Mg", 0.8189, 0.0662, 0.758], ["O", 0.3607, 0.9052, 0.6767], ["O", 0.7445, 0.6891, 0.6996], ["O", 0.6043, 0.1856, 0.9723], ["O", 0.2602, 0.43, 0.7657], ["Mg", 0.0675, 0.3138, 0.8336], ["Hf", 0.7306, 0.3198, 0.5887], ["O", 0.1614, 0.5923, 0.4712], ["O", 0.5199, 0.6866, 0.8832], ["Hf", 0.7875, 0.7723, 0.8134], ["Mg", 0.5022, 0.8221, 0.6832], ["Mg", 0.2207, 0.8089, 0.8114], ["Hf", 0.6724, 0.5871, 0.652], ["O", 0.2459, 0.6015, 0.6912], ["O", 0.6042, 0.6587, 0.9739], ["Hf", 0.5376, 0.171, 0.7707], ["Hf", 0.42, 0.5345, 0.6979], ["Mg", 0.5537, 0.4049, 0.8379], ["O", 0.9946, 0.0893, 0.6417], ["O", 0.5829, 0.8015, 0.7384], ["O", 0.5608, 0.4021, 0.9014], ["O", 0.3049, 0.5801, 0.9297], ["Mg", 0.9378, 0.3242, 0.5349], ["O", 0.2416, 0.5717, 0.5574], ["Mg", 0.8974, 0.8445, 0.5402], ["Mg", 0.9898, 0.981, 0.8338], ["Hf", 0.994, 0.4029, 0.9273], ["Mg", 0.4709, 0.2317, 0.5168], ["O", 0.0101, 0.0155, 0.897], ["Mg", 0.0117, 0.7972, 0.7591], ["Mg", 0.5203, 0.2984, 0.6751], ["Hf", 0.4742, 0.432, 0.5771], ["O", 0.1301, 0.3323, 0.6304], ["Mg", 0.1111, 0.1911, 0.6647], ["O", 0.5081, 0.6645, 0.6641], ["O", 0.1264, 0.0551, 0.487], ["Mg", 0.3818, 0.1459, 0.6127], ["O", 0.1318, 0.9851, 0.576], ["O", 0.4223, 0.5139, 0.842], ["Mg", 0.899, 0.1551, 0.9153], ["Hf", 0.3003, 0.41, 0.8251], ["O", 0.29, 0.0773, 0.9427], ["Mg", 0.4544, 0.5419, 0.9042], ["Mg", 0.9473, 0.9354, 0.6558], ["Mg", 0.2805, 0.2532, 0.9326], ["O", 0.3967, 0.5072, 0.6271], ["O", 0.6192, 0.6269, 0.4851], ["Mg", 0.2667, 0.2827, 0.7373], ["Mg", 0.1756, 0.9893, 0.9071], ["O", 0.9329, 0.2671, 0.9637], ["O", 0.3917, 0.7989, 0.8032], ["O", 0.7814, 0.2708, 0.523], ["Hf", 0.5156, 0.8985, 0.7832], ["Mg", 0.6316, 0.6307, 0.7457], ["Mg", 0.6287, 0.0357, 0.8524], ["O", 0.3503, 0.3054, 0.5927], ["O", 0.4809, 0.0478, 0.8158], ["Mg", 0.4901, 0.9277, 0.5547], ["O", 0.4918, 0.1609, 0.8857], ["Mg", 0.1679, 0.7228, 0.5578], ["Mg", 0.1005, 0.1025, 0.7725], ["Mg", 0.6239, 0.0638, 0.679], ["O", 0.4494, 0.8348, 0.9683], ["O", 0.0027, 0.7188, 0.5536], ["O", 0.8653, 0.9118, 0.6016], ["O", 0.4728, 0.5833, 0.7532], ["O", 0.4867, 0.1418, 0.6592], ["O", 0.3137, 0.1613, 0.5228], ["O", 0.8167, 0.0207, 0.9457], ["Mg", 0.3812, 0.0634, 0.6992], ["Mg", 0.8757, 0.6379, 0.9141], ["Mg", 0.9818, 0.4173, 0.6455], ["O", 0.5971, 0.1318, 0.4895], ["Mg", 0.4072, 0.6724, 0.6039], ["O", 0.5868, 0.4616, 0.687], ["Mg", 0.9816, 0.3222, 0.7387], ["O", 0.9642, 0.2925, 0.8814], ["Mg", 0.2785, 0.3945, 0.6403], ["Hf", 0.891, 0.593, 0.7169], ["Hf", 0.2773, 0.504, 0.506], ["O", 0.6952, 0.2725, 0.6494], ["O", 0.7577, 0.7749, 0.9186], ["Mg", 0.7361, 0.0984, 0.5399], ["O", 0.8947, 0.0259, 0.5255], ["O", 0.9774, 0.7684, 0.947], ["O", 0.8737, 0.6293, 0.8521], ["O", 0.2025, 0.3625, 0.5135], ["O", 0.2515, 0.0991, 0.6535], ["Mg", 0.4181, 0.0183, 0.9043], ["O", 0.6682, 0.647, 0.8059], ["O", 0.3546, 0.9908, 0.5838], ["Hf", 0.8186, 0.2555, 0.8179], ["O", 0.2961, 0.2859, 0.8715], ["O", 0.1319, 0.6297, 0.9842], ["Hf", 0.3358, 0.1524, 0.8308], ["O", 0.9423, 0.1159, 0.8026], ["O", 0.8206, 0.2505, 0.7523], ["O", 0.0997, 0.927, 0.7895], ["O", 0.4174, 0.9568, 0.5007], ["O", 0.8876, 0.4027, 0.5889], ["O", 0.4765, 0.5885, 0.5527], ["O", 0.9874, 0.4734, 0.514], ["Hf", 0.1274, 0.6894, 0.6573], ["O", 0.691, 0.1283, 0.8004], ["O", 0.6373, 0.9013, 0.6592], ["O", 0.724, 0.6958, 0.6083], ["O", 0.8804, 0.87, 0.8544], ["O", 0.2137, 0.8476, 0.9382], ["Hf", 0.6397, 0.6551, 0.5491], ["O", 0.9404, 0.3762, 0.8017], ["O", 0.8389, 0.8772, 0.7639], ["O", 0.1426, 0.4676, 0.8387], ["O", 0.5366, 0.7866, 0.5813], ["O", 0.4398, 0.4145, 0.505], ["O", 0.13, 0.6763, 0.7841], ["O", 0.2499, 0.7537, 0.6135], ["O", 0.6071, 0.26, 0.7258], ["O", 0.1397, 0.7341, 0.863], ["O", 0.7888, 0.5776, 0.5409], ["Mg", 0.8471, 0.1622, 0.6555], ["O", 0.1857, 0.2134, 0.8081], ["Mg", 0.7309, 0.8584, 0.7127], ["O", 0.9055, 0.2999, 0.6818], ["O", 0.5708, 0.2873, 0.5642], ["Hf", 0.8887, 0.8902, 0.9172], ["O", 0.7666, 0.4928, 0.7467], ["O", 0.6354, 0.4792, 0.5986], ["Hf", 0.1714, 0.6858, 0.9253], ["O", 0.3589, 0.1483, 0.755], ["O", 0.0385, 0.5666, 0.9039], ["O", 0.7095, 0.3807, 0.8257], ["O", 0.1514, 0.3672, 0.9449], ["O", 0.54, 0.0236, 0.7341], ["O", 0.8474, 0.497, 0.9458], ["Mg", 0.1623, 0.5501, 0.7432], ["Hf", 0.9813, 0.0791, 0.5774], ["O", 0.0068, 0.719, 0.7031], ["O", 0.2845, 0.0163, 0.8615], ["O", 0.0993, 0.8663, 0.6568], ["O", 0.4507, 0.2924, 0.8089], ["O", 0.366, 0.3636, 0.6922], ["Hf", 0.6095, 0.2464, 0.9125], ["O", 0.903, 0.6634, 0.7776], ["O", 0.048, 0.2153, 0.5538], ["Hf", 0.2533, 0.9939, 0.5278], ["O", 0.0316, 0.5811, 0.6252], ["Hf", 0.6948, 0.8708, 0.6011], ["O", 0.8203, 0.1648, 0.5924], ["Hf", 0.2426, 0.9345, 0.6323], ["Mg", 0.1895, 0.2896, 0.5698], ["Mg", 0.7966, 0.5171, 0.808], ["O", 0.6306, 0.0029, 0.5709], ["Hf", 0.0459, 0.6102, 0.8361], ["O", 0.381, 0.3335, 0.973], ["Hf", 0.5847, 0.7874, 0.9234], ["O", 0.2302, 0.825, 0.5157], ["O", 0.7987, 0.0298, 0.695], ["Mg", 0.487, 0.6568, 0.8178], ["O", 0.6494, 0.8822, 0.8206], ["O", 0.9158, 0.8508, 0.4774], ["Hf", 0.7483, 0.3548, 0.707], ["O", 0.1114, 0.2143, 0.726], ["O", 0.7465, 0.184, 0.882], ["O", 0.7285, 0.8025, 0.5325], ["O", 0.5672, 0.9443, 0.9023], ["O", 0.0214, 0.4818, 0.7182]]}, "definitions": "The barrier for holes is the channel's valence edge less the insulator's, and that for electrons is the insulator's conduction edge less the channel's. By our own rule, the glass's valence edge passes over one filled level for every 20 anions, which in oxides usually puts it 0.2 to 0.7 eV under the highest, and with nitrogen can put it further. Its conduction edge passes over up to as many empty levels that are spread over fewer than ten atoms.", "run_times": ["r²SCAN and HSE06 on the channel's crystal in our DFT code (8 atoms): 279 s on 16 vCPUs (AMD EPYC).", "melt, quench and vibrations of the glass with PET-MAD, 6 runs (113 atoms): 3,678 to 3,972 s each on 4 vCPUs (AMD EPYC).", "r²SCAN relaxation of the glass in our DFT code, 6 runs (113 atoms): 161 to 482 s each on 16 vCPUs (AMD EPYC, Intel Xeon).", "levels of the glass in our DFT code, once with HSE06 and twice with dielectric-dependent PBE0, 6 runs (113 atoms): 420 to 601 s each on 16 vCPUs (AMD EPYC).", "melt and quench of the insulator on the channel with PET-MAD, 10 runs (256 atoms): 572 to 1,459 s each on 16 vCPUs (AMD EPYC, Intel Xeon).", "r²SCAN relaxation of the stack in our DFT code, 10 runs (256 atoms): 349 to 1,620 s each on 16 vCPUs (AMD EPYC)."]}